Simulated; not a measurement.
{"formula": "Co2Al5", "space_group": "P6_3/mmc", "property": "sound speeds, the Debye temperature, and rough estimates of the thermal conductivity", "method": {"name": "Christoffel's equation for sound, starting from the crystal as relaxed in BEEF-vdW", "program": "VASP 6.6.1", "run_in": "BEEF-vdW", "by_quantity": ["Debye temperature, longitudinal speed of sound, transverse speed of sound: BEEF-vdW, from the elastic constants"], "in_general": "The elastic constants, from strained cells in the ground state's own method, give the speeds and the Debye temperature. Cahill's model gives the conductivity of a glass, and Slack's formula a rough one for the crystal, with no scattering calculated and the anharmonicity guessed from Poisson's ratio. In our test on 51 measured crystals, with r²SCAN's elastic constants, Slack's was typically off by a factor of 2.6, either way. The ground state's own program gives the stresses. Our own scripts fit the elastic constants to them, and apply the published formulas."}, "structure": {"cell": {"a": 7.675, "c": 7.599}, "sites": [["Co", "2c", "1/3", "2/3", 0.25], ["Co", "6h", 0.873, 0.746, 0.25], ["Al", "2a", 0, 0, 0], ["Al", "6h", 0.5323, 0.0646, 0.25], ["Al", "12k", 0.1946, 0.3892, 0.0592]], "relaxed_in": "BEEF-vdW", "starting_structure": "a measured one from the Crystallography Open Database"}, "values": {"longitudinal_sound_speed_of_a_polycrystal_in_km/s": 7.45, "shear_sound_speed_of_a_polycrystal_in_km/s": 4.42, "Debye_mean_of_the_sound_speeds_in_km/s": 4.89, "highest_sound_speed_in_any_direction_in_km/s": 7.77, "lowest_sound_speed_in_any_direction_in_km/s": 4.08, "acoustic_impedance_of_a_polycrystal_in_MRayl": 32.3, "Debye_temperature_from_the_elastic_constants_in_K": 606, "least_lattice_thermal_conductivity_at_300_K_by_Cahill's_model_in_W/(m_K)": 1.25, "lattice_thermal_conductivity_at_300_K_by_Slack's_formula_in_W/(m_K)": null}, "notes_on_the_results": {"notes": ["Sound, from the elastic constants by VASP's BEEF-vdW: in a polycrystal 7.45 km/s lengthwise and 4.42 in shear, from a bulk modulus of 127 GPa, a shear modulus of 84.7 GPa and a density of 4.33 g/cm³. Its acoustic impedance is 32.3 MRayl.", "The three waves' speeds in km/s are 7.24, 4.66 and 4.08 along a; 7.77, 4.66 and 4.66 along c. Over all directions they range from 4.08 to 7.77.", "Debye temperature: 606 K, from a mean speed of 4.89 km/s, which is over the single crystal's directions and weights the slowest waves most.", "Cahill's model gives 1.25 W/(m K) at 300 K for the conductivity that its lattice would have as a glass, which is roughly the least that it could have.", "In BEEF-vdW it is a metal, whose electrons carry and scatter heat, so Slack's estimate is left out."]}, "run_times": {"this_calculation": ["The learned potential PET-OMat, finite-difference Hessian to precondition DFT's relaxation, 4 runs (28 atoms): 8 to 11 s each on 4 vCPUs (Intel Xeon), summing to 37 s.", "VASP, BEEF-vdW relaxation in a fixed cell for the elastic constants, 4 runs (28 atoms, 8×8×8 k-mesh): from 9.5 min (2 steps) to 54 min (5 steps) on 32 vCPUs, summing to 2.0 h.", "Together these used 65 vCPU-hours."]}}